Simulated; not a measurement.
{"pair": "Re–Tl", "atomic_numbers": [75, 81], "series": ["Short-range repulsion between Re and another atom", "Short-range repulsion between Tl and another atom"], "about": "The energy of two neutral atoms as they're pushed together, over that of the separate atoms in the same method. It sets how an ion scatters and slows in plasma etching, sputtering and implantation. Each value is that of the lowest electronic state found with the nuclei at rest. A real collision can be too fast to stay in that state, and can eject electrons, and in a solid the neighbours change the last few eV.", "method": "All-electron calculations in PySCF, spin-unrestricted, with scalar relativity (spin-free X2C), Gaussian nuclei, density fitting and no spin–orbit coupling. The basis is Dyall's uncontracted all-electron triple-zeta one, to which we added even-tempered diffuse functions, and d and f functions in its gaps. It has no counterpoise correction. Of the functionals, r²SCAN is the main one, and only ωB97M-V has a term for dispersion.", "search": "At each distance r²SCAN searched the spins and the numbers of filled σ, π, δ and φ orbitals, in the like double-zeta basis, with real orbitals and the symmetry C2v. It moved one electron at a time, tried the neighbouring distances' configurations and orbitals, and tried opposite spins on the two atoms. The other methods ranked up to twelve of its configurations within 2 eV of its lowest, in that basis. Its own lowest few and each of theirs were then run in the triple-zeta basis, where each method gives its lowest. They all start from r²SCAN's orbitals, so they can miss a state that it puts higher or lacks, as where Hartree–Fock would part the two spins further, or slide into another of the same symmetry. No solution's stability was tested, so one may be a saddle point, and too high. For each free atom, up to eight within 2 eV were run in every method. A d-block atom was also run from every high-spin filling of its s and d orbitals, and of their hybrids. Under about 100 eV, Hartree–Fock then made a like search of its own for the pair, and gives the lower of its two results. MP2 and CCSD(T) weren't run on that search's states.", "correlated_methods": "CCSD(T) is unrestricted MP2 in the triple-zeta basis, plus the difference between CCSD(T) and MP2 in the double-zeta one, without its highest empty orbitals. For the pair it's the lowest over the configurations that are lowest in r²SCAN, ωB97M-V or MP2. A run with an amplitude over 0.6 has broken down, and isn't counted, for the pair or for an atom. CCSD(T) also needs the same Hartree–Fock determinant in both bases. So under 100 eV it isn't given where a jump in the difference between their MP2 correlation energies suggests otherwise, as at about 0.2% of points. MP2 and CCSD(T) correlate the outer 20 of the 156 electrons, and are given only at distances where a gap still lies between those and the rest. In MP2 tests of four heavy pairs that freeze shallow shells, that raised the repulsion by up to 4% at 20 to 110 eV, and by up to 16% at a few eV.", "formulas": "ZBL, Kr–C and Molière aren't calculations of this pair. They're the general screened Coulomb formulas that simulators of sputtering and implantation use, with the last two on Firsov's screening length, as in SDTrimSP's manual (Mutzke et al., report IPP 2019-02).", "numerical_checks": "A sample of 89 pairs was searched again, about twice as widely. Atoms with open d shells are the hardest to search, and there is one such atom in 39 of those pairs, and two in 14. Of the sample's 1845 distances, the second search was over 0.05 eV lower at 5 (at worst by 0.08 eV, for Mg–La at 2.2 Å, or 4% of its energy of 2.11 eV), and the first at 4 (at worst by 0.12 eV, for Br–Zr at 2 Å, or 7.1% of its energy of -1.67 eV). At 24 test geometries of 12 pairs, a much finer grid, exact integrals on the same density, and dropping fewer nearly dependent functions each moved r²SCAN's repulsion by at most 0.004 eV, and at most 0.7%.", "lab_check": "This sort of pair hasn't been checked against measurements, which we have only for pairs of noble gases. Pairs of noble gases missed our check against 26 curves of 14 pairs, which were fitted to the scattering of fast beams between 1954 and 1974, and mostly come from one review (Leonas, Sov. Phys. Usp. 15, 266 (1973)). At the middles of those curves, from 0.4 to 78 eV, r²SCAN's closest approach is off by a mean 5.4% (the mark was 5%, the signed mean is +3.7% and the worst 13%), CCSD(T)'s by 5.4% and the ZBL formula's by 9.7%. In its changes between pairs, of a mean 0.61 Å, r²SCAN is off by 21% (the mark was a third), with the right sign in 219 of the 222 over 0.1 Å.", "doubts": ["All the methods lack spin–orbit coupling, which is strong in Re and Tl. In rough tests of six pairs with W, Pt, Pb or Bi (smeared r²SCAN without spin, in the double-zeta basis), it raised the repulsion by 8 to 48% at 2 to 5 eV, and moved it by up to 5% near 35 eV, and by at most 0.6% over 200 eV. So the last few eV are probably too low, and the free atom's spin needn't be the real one's.", "Some of these results are doubtful; see the notes after them."], "free_atoms_in_r²SCAN": {"Re": {"spin": 5, "highest_filled_level_eV": -4.91}, "Tl": {"spin": 1, "highest_filled_level_eV": -2.89}}, "energies_eV": [{"distance_Å": 0.45, "r²SCAN": 7973.9, "LDA": 7953.8, "PBE0": 7968.2, "ωB97M-V": 7972.8, "Hartree–Fock": 7981.5, "MP2": 7974.8, "CCSD(T)": 7976.0, "ZBL": 9241.4, "Kr–C": 7525.3, "Molière": 9683.3}, {"distance_Å": 0.5, "r²SCAN": 5541.8, "LDA": 5525.0, "PBE0": 5536.7, "ωB97M-V": 5540.3, "Hartree–Fock": 5545.5, "ZBL": 6611.8, "Kr–C": 5293.5, "Molière": 6999.1}, {"distance_Å": 0.6, "r²SCAN": 2857.0, "LDA": 2845.5, "PBE0": 2854.1, "ωB97M-V": 2856.6, "Hartree–Fock": 2860.0, "ZBL": 3568.5, "Kr–C": 2763.5, "Molière": 3771.7}, {"distance_Å": 0.7, "r²SCAN": 1590.3, "LDA": 1581.5, "PBE0": 1588.5, "ωB97M-V": 1590.3, "Hartree–Fock": 1594.5, "ZBL": 2031.1, "Kr–C": 1520.4, "Molière": 2093.1}, {"distance_Å": 0.8, "r²SCAN": 924.8, "LDA": 917.9, "PBE0": 923.8, "ωB97M-V": 925.2, "Hartree–Fock": 929.6, "ZBL": 1203.4, "Kr–C": 867.5, "Molière": 1186.2}, {"distance_Å": 0.9, "r²SCAN": 556.6, "LDA": 551.0, "PBE0": 555.9, "ωB97M-V": 557.0, "Hartree–Fock": 561.2, "ZBL": 736.7, "Kr–C": 507.9, "Molière": 683.0}, {"distance_Å": 1.0, "r²SCAN": 345.3, "LDA": 340.8, "PBE0": 345.0, "ωB97M-V": 345.9, "Hartree–Fock": 349.9, "MP2": 347.9, "CCSD(T)": 348.4, "ZBL": 463.7, "Kr–C": 302.9, "Molière": 398.1}, {"distance_Å": 1.1, "r²SCAN": 220.0, "LDA": 216.0, "PBE0": 219.8, "ωB97M-V": 220.5, "Hartree–Fock": 224.7, "MP2": 222.3, "CCSD(T)": 222.8, "ZBL": 299.1, "Kr–C": 183.1, "Molière": 234.5}, {"distance_Å": 1.2, "r²SCAN": 143.3, "LDA": 139.6, "PBE0": 143.1, "ωB97M-V": 143.7, "Hartree–Fock": 148.2, "MP2": 145.1, "CCSD(T)": 145.8, "ZBL": 197.3, "Kr–C": 111.9, "Molière": 139.2}, {"distance_Å": 1.3, "r²SCAN": 94.75, "LDA": 91.32, "PBE0": 94.72, "ωB97M-V": 95.28, "Hartree–Fock": 100.1, "MP2": 96.11, "CCSD(T)": 96.91, "ZBL": 132.8, "Kr–C": 68.92, "Molière": 83.24}, {"distance_Å": 1.4, "r²SCAN": 63.27, "LDA": 60.23, "PBE0": 63.45, "ωB97M-V": 63.99, "Hartree–Fock": 68.72, "MP2": 64.25, "CCSD(T)": 65.2, "ZBL": 90.97, "Kr–C": 42.74, "Molière": 50.07}, {"distance_Å": 1.5, "r²SCAN": 41.95, "LDA": 39.5, "PBE0": 42.33, "ωB97M-V": 42.97, "Hartree–Fock": 47.35, "MP2": 43.41, "CCSD(T)": 43.85, "ZBL": 63.33, "Kr–C": 26.66, "Molière": 30.27}, {"distance_Å": 1.6, "r²SCAN": 27.8, "LDA": 25.41, "PBE0": 28.16, "ωB97M-V": 28.66, "Hartree–Fock": 32.6, "MP2": 28.99, "CCSD(T)": 29.29, "ZBL": 44.72, "Kr–C": 16.71, "Molière": 18.38}, {"distance_Å": 1.8, "r²SCAN": 11.4, "LDA": 9.618, "PBE0": 11.84, "ωB97M-V": 12.33, "Hartree–Fock": 15.04, "MP2": 12.55, "CCSD(T)": 12.63, "ZBL": 23.1, "Kr–C": 6.638, "Molière": 6.855}, {"distance_Å": 2.0, "r²SCAN": 3.815, "LDA": 2.761, "PBE0": 4.286, "ωB97M-V": 5.041, "Hartree–Fock": 6.984, "MP2": 5.109, "CCSD(T)": 5.019, "ZBL": 12.39, "Kr–C": 2.671, "Molière": 2.589}, {"distance_Å": 2.2, "r²SCAN": 0.651, "LDA": -0.214, "PBE0": 1.1, "ωB97M-V": 1.646, "Hartree–Fock": 3.368, "MP2": 2.011, "CCSD(T)": 1.739, "ZBL": 6.823, "Kr–C": 1.086, "Molière": 0.987}, {"distance_Å": 2.4, "r²SCAN": -0.665, "LDA": -1.536, "PBE0": -0.37, "ωB97M-V": 0.08, "Hartree–Fock": 1.512, "MP2": 0.444, "CCSD(T)": 0.106, "ZBL": 3.834, "Kr–C": 0.445, "Molière": 0.38}, {"distance_Å": 2.6, "r²SCAN": -1.265, "LDA": -1.988, "PBE0": -0.985, "ωB97M-V": -0.51, "Hartree–Fock": 0.538, "MP2": -0.12, "CCSD(T)": -0.538, "ZBL": 2.186, "Kr–C": 0.184, "Molière": 0.147}], "closest_approach": {"about": "The turning point of a head-on collision with that energy in the centre-of-mass frame, by interpolating each method's energies.", "values": [{"energy_eV": 1, "distance_Å": {"r²SCAN": 2.167, "LDA": 2.098, "PBE0": 2.21, "ωB97M-V": 2.263, "Hartree–Fock": 2.486, "MP2": 2.308, "CCSD(T)": 2.271, "ZBL": 2.885, "Kr–C": 2.218, "Molière": 2.197}, "formulas'_errors_in_%_of_r²SCAN's_distance": {"ZBL": 33.1, "Kr–C": 2.4, "Molière": 1.4}, "of_the_methods_but_Hartree–Fock": {"spread_in_%_of_r²SCAN's_distance": 9.7, "against_ZBL": "all stop the atoms closer together"}}, {"energy_eV": 3, "distance_Å": {"r²SCAN": 2.037, "LDA": 1.989, "PBE0": 2.062, "ωB97M-V": 2.101, "Hartree–Fock": 2.231, "MP2": 2.12, "CCSD(T)": 2.105, "ZBL": 2.487, "Kr–C": 1.974, "Molière": 1.97}, "formulas'_errors_in_%_of_r²SCAN's_distance": {"ZBL": 22.1, "Kr–C": -3.1, "Molière": -3.3}, "of_the_methods_but_Hartree–Fock": {"spread_in_%_of_r²SCAN's_distance": 6.4, "against_ZBL": "all stop the atoms closer together"}}, {"energy_eV": 10, "distance_Å": {"r²SCAN": 1.827, "LDA": 1.792, "PBE0": 1.836, "ωB97M-V": 1.849, "Hartree–Fock": 1.906, "MP2": 1.852, "CCSD(T)": 1.853, "ZBL": 2.071, "Kr–C": 1.711, "Molière": 1.723}, "formulas'_errors_in_%_of_r²SCAN's_distance": {"ZBL": 13.4, "Kr–C": -6.4, "Molière": -5.7}, "of_the_methods_but_Hartree–Fock": {"spread_in_%_of_r²SCAN's_distance": 3.3, "against_ZBL": "all stop the atoms closer together"}}, {"energy_eV": 30, "distance_Å": {"r²SCAN": 1.582, "LDA": 1.563, "PBE0": 1.585, "ωB97M-V": 1.589, "Hartree–Fock": 1.622, "MP2": 1.592, "CCSD(T)": 1.594, "ZBL": 1.719, "Kr–C": 1.475, "Molière": 1.502}, "formulas'_errors_in_%_of_r²SCAN's_distance": {"ZBL": 8.7, "Kr–C": -6.8, "Molière": -5.1}, "of_the_methods_but_Hartree–Fock": {"spread_in_%_of_r²SCAN's_distance": 2.0, "against_ZBL": "all stop the atoms closer together"}}, {"energy_eV": 100, "distance_Å": {"r²SCAN": 1.287, "LDA": 1.278, "PBE0": 1.287, "ωB97M-V": 1.288, "Hartree–Fock": 1.3, "MP2": 1.29, "CCSD(T)": 1.292, "ZBL": 1.375, "Kr–C": 1.223, "Molière": 1.264}, "formulas'_errors_in_%_of_r²SCAN's_distance": {"ZBL": 6.8, "Kr–C": -5.0, "Molière": -1.8}, "of_the_methods_but_Hartree–Fock": {"spread_in_%_of_r²SCAN's_distance": 1.1, "against_ZBL": "all stop the atoms closer together"}}, {"energy_eV": 300, "distance_Å": {"r²SCAN": 1.031, "LDA": 1.028, "PBE0": 1.03, "ωB97M-V": 1.031, "Hartree–Fock": 1.034, "MP2": 1.033, "CCSD(T)": 1.034, "ZBL": 1.099, "Kr–C": 1.002, "Molière": 1.053}, "formulas'_errors_in_%_of_r²SCAN's_distance": {"ZBL": 6.7, "Kr–C": -2.8, "Molière": 2.2}, "of_the_methods_but_Hartree–Fock": {"spread_in_%_of_r²SCAN's_distance": 0.6, "against_ZBL": "all stop the atoms closer together"}}, {"energy_eV": 1000, "distance_Å": {"r²SCAN": 0.785, "LDA": 0.784, "PBE0": 0.785, "ωB97M-V": 0.785, "Hartree–Fock": 0.786, "ZBL": 0.837, "Kr–C": 0.774, "Molière": 0.831}, "formulas'_errors_in_%_of_r²SCAN's_distance": {"ZBL": 6.6, "Kr–C": -1.4, "Molière": 5.8}, "of_the_methods_but_Hartree–Fock": {"spread_in_%_of_r²SCAN's_distance": 0.2, "against_ZBL": "all stop the atoms closer together"}}, {"energy_eV": 3000, "distance_Å": {"r²SCAN": 0.592, "LDA": 0.592, "PBE0": 0.592, "ωB97M-V": 0.592, "Hartree–Fock": 0.592, "ZBL": 0.63, "Kr–C": 0.587, "Molière": 0.638}, "formulas'_errors_in_%_of_r²SCAN's_distance": {"ZBL": 6.4, "Kr–C": -0.9, "Molière": 7.8}, "of_the_methods_but_Hartree–Fock": {"spread_in_%_of_r²SCAN's_distance": 0.1, "against_ZBL": "all stop the atoms closer together"}}]}, "momentum_transfer_cross_section": {"about": "The classical scattering integral of 1 − cos θ over the impact area, at that energy in the centre-of-mass frame, by our own quadrature. A calculated curve counts only where it's positive, so the pair's attraction is left out. The nuclear stopping is the energy that the moving atom loses to one at rest, integrated over the impact area, and so is that area times half its loss in a head-on collision. It's for the elements' mean masses, and leaves out electronic stopping.", "values": [{"energy_eV": 100, "area_Å²": {"r²SCAN": 5.95, "LDA": 5.86, "PBE0": 5.95, "ωB97M-V": 5.96, "MP2": 5.97, "CCSD(T)": 6.0, "ZBL": 6.76, "Kr–C": 5.24, "Molière": 5.54}, "formulas'_errors_in_%_of_r²SCAN's_area": {"ZBL": 13.6, "Kr–C": -11.9, "Molière": -6.9}, "nuclear_stopping": {"Re on Tl": {"energy_in_the_laboratory_eV": 191, "eV_Å²": {"r²SCAN": 567.0, "ZBL": 645.0}}, "Tl on Re": {"energy_in_the_laboratory_eV": 210, "eV_Å²": {"r²SCAN": 623.0, "ZBL": 708.0}}}}, {"energy_eV": 300, "area_Å²": {"r²SCAN": 3.88, "LDA": 3.85, "PBE0": 3.88, "ωB97M-V": 3.88, "MP2": 3.89, "CCSD(T)": 3.9, "ZBL": 4.39, "Kr–C": 3.6, "Molière": 3.92}, "formulas'_errors_in_%_of_r²SCAN's_area": {"ZBL": 13.0, "Kr–C": -7.4, "Molière": 1.0}, "nuclear_stopping": {"Re on Tl": {"energy_in_the_laboratory_eV": 573, "eV_Å²": {"r²SCAN": 1110.0, "ZBL": 1260.0}}, "Tl on Re": {"energy_in_the_laboratory_eV": 629, "eV_Å²": {"r²SCAN": 1220.0, "ZBL": 1380.0}}}}, {"energy_eV": 1000, "area_Å²": {"r²SCAN": 2.29, "LDA": 2.29, "PBE0": 2.29, "ωB97M-V": 2.29, "ZBL": 2.6, "Kr–C": 2.21, "Molière": 2.51}, "formulas'_errors_in_%_of_r²SCAN's_area": {"ZBL": 13.4, "Kr–C": -3.5, "Molière": 9.5}, "nuclear_stopping": {"Re on Tl": {"energy_in_the_laboratory_eV": 1911, "eV_Å²": {"r²SCAN": 2190.0, "ZBL": 2480.0}}, "Tl on Re": {"energy_in_the_laboratory_eV": 2098, "eV_Å²": {"r²SCAN": 2400.0, "ZBL": 2720.0}}}}, {"energy_eV": 3000, "area_Å²": {"r²SCAN": 1.34, "LDA": 1.34, "PBE0": 1.34, "ωB97M-V": 1.34, "ZBL": 1.52, "Kr–C": 1.31, "Molière": 1.54}, "formulas'_errors_in_%_of_r²SCAN's_area": {"ZBL": 13.4, "Kr–C": -1.9, "Molière": 15.1}, "nuclear_stopping": {"Re on Tl": {"energy_in_the_laboratory_eV": 5733, "eV_Å²": {"r²SCAN": 3830.0, "ZBL": 4350.0}}, "Tl on Re": {"energy_in_the_laboratory_eV": 6293, "eV_Å²": {"r²SCAN": 4210.0, "ZBL": 4770.0}}}}]}, "electronic_states": {"about": "In r²SCAN. The screening is the energy as a share of the bare nuclei's repulsion. The spin is the excess of electrons with one spin over those with the other, or 2S. Where S² is well over S(S + 1), the determinant mixes several spin states, and its spin needn't be the true ground state's. Other methods' spins are given where their lowest configuration's differs. A dipole is positive if the second atom's end is. The next configuration's energy is over the lowest's, and is given only where one that was run lies within 1 eV. It has to differ in its numbers of σ, π, δ or φ electrons, or of doubly filled orbitals.", "values": [{"distance_Å": 0.45, "screening": 0.041, "electrons": "51 σ, 64 π, 32 δ, 9 φ", "spin": 2, "S²": 2.01, "highest_filled_level_eV": -3.6, "dipole_D": 0.39, "next_configuration_eV": 0.7, "starts_tried": 17}, {"distance_Å": 0.5, "screening": 0.0317, "electrons": "52 σ, 64 π, 32 δ, 8 φ", "spin": 0, "S²": 0.0, "highest_filled_level_eV": -4.69, "dipole_D": -2.09, "starts_tried": 9}, {"distance_Å": 0.6, "screening": 0.0196, "electrons": "52 σ, 64 π, 32 δ, 8 φ", "spin": 0, "S²": 0.0, "highest_filled_level_eV": -4.87, "dipole_D": -4.95, "spin_in_other_methods": {"Hartree–Fock": 2}, "next_configuration_eV": 0.63, "starts_tried": 13}, {"distance_Å": 0.7, "screening": 0.0127, "electrons": "52 σ, 64 π, 32 δ, 8 φ", "spin": 0, "S²": 0.0, "highest_filled_level_eV": -5.51, "dipole_D": -5.35, "next_configuration_eV": 0.54, "starts_tried": 12}, {"distance_Å": 0.8, "screening": 0.00846, "electrons": "52 σ, 64 π, 32 δ, 8 φ", "spin": 0, "S²": 0.0, "highest_filled_level_eV": -5.23, "dipole_D": -4.69, "spin_in_other_methods": {"Hartree–Fock": 2}, "next_configuration_eV": 0.34, "starts_tried": 12}, {"distance_Å": 0.9, "screening": 0.00573, "electrons": "52 σ, 64 π, 32 δ, 8 φ", "spin": 0, "S²": 0.0, "highest_filled_level_eV": -5.0, "dipole_D": -4.76, "spin_in_other_methods": {"Hartree–Fock": 2}, "next_configuration_eV": 0.03, "starts_tried": 14}, {"distance_Å": 1.0, "screening": 0.00395, "electrons": "53 σ, 63 π, 32 δ, 8 φ", "spin": 2, "S²": 2.01, "highest_filled_level_eV": -5.17, "dipole_D": -1.17, "next_configuration_eV": 0.37, "starts_tried": 16}, {"distance_Å": 1.1, "screening": 0.00277, "electrons": "53 σ, 63 π, 32 δ, 8 φ", "spin": 2, "S²": 2.01, "highest_filled_level_eV": -4.92, "dipole_D": -1.77, "next_configuration_eV": 0.54, "starts_tried": 17}, {"distance_Å": 1.2, "screening": 0.00197, "electrons": "53 σ, 63 π, 32 δ, 8 φ", "spin": 2, "S²": 2.01, "highest_filled_level_eV": -4.72, "dipole_D": -2.22, "next_configuration_eV": 0.19, "starts_tried": 16}, {"distance_Å": 1.3, "screening": 0.00141, "electrons": "53 σ, 63 π, 32 δ, 8 φ", "spin": 2, "S²": 2.01, "highest_filled_level_eV": -4.63, "dipole_D": -2.03, "next_configuration_eV": 0.14, "starts_tried": 20}, {"distance_Å": 1.4, "screening": 0.00101, "electrons": "53 σ, 64 π, 31 δ, 8 φ", "spin": 2, "S²": 2.21, "highest_filled_level_eV": -4.74, "dipole_D": -2.65, "spin_in_other_methods": {"MP2": 0}, "next_configuration_eV": 0.03, "starts_tried": 22}, {"distance_Å": 1.5, "screening": 0.000719, "electrons": "53 σ, 64 π, 31 δ, 8 φ", "spin": 2, "S²": 2.13, "highest_filled_level_eV": -4.63, "dipole_D": -2.13, "next_configuration_eV": 0.41, "starts_tried": 20}, {"distance_Å": 1.6, "screening": 0.000509, "electrons": "54 σ, 64 π, 30 δ, 8 φ", "spin": 2, "S²": 2.26, "highest_filled_level_eV": -4.56, "dipole_D": -0.31, "spin_in_other_methods": {"Hartree–Fock": 4}, "next_configuration_eV": 0.01, "starts_tried": 22}, {"distance_Å": 1.8, "screening": 0.000235, "electrons": "54 σ, 64 π, 30 δ, 8 φ", "spin": 2, "S²": 2.64, "highest_filled_level_eV": -4.5, "dipole_D": 0.29, "spin_in_other_methods": {"Hartree–Fock": 4}, "next_configuration_eV": 0.03, "starts_tried": 20}, {"distance_Å": 2.0, "screening": 8.72e-05, "electrons": "54 σ, 64 π, 30 δ, 8 φ", "spin": 4, "S²": 6.19, "highest_filled_level_eV": -4.45, "dipole_D": -0.77, "next_configuration_eV": 0.66, "starts_tried": 22}, {"distance_Å": 2.2, "screening": 1.64e-05, "electrons": "54 σ, 64 π, 30 δ, 8 φ", "spin": 4, "S²": 6.27, "highest_filled_level_eV": -4.17, "dipole_D": -0.61, "next_configuration_eV": 0.28, "starts_tried": 20}, {"distance_Å": 2.4, "screening": -1.82e-05, "electrons": "55 σ, 63 π, 30 δ, 8 φ", "spin": 4, "S²": 6.11, "highest_filled_level_eV": -4.35, "dipole_D": 0.06, "next_configuration_eV": 0.22, "starts_tried": 22}, {"distance_Å": 2.6, "screening": -3.76e-05, "electrons": "55 σ, 63 π, 30 δ, 8 φ", "spin": 4, "S²": 6.21, "highest_filled_level_eV": -4.0, "dipole_D": 0.16, "next_configuration_eV": 0.39, "starts_tried": 22}]}, "convergence_with_the_basis": [{"distance_Å": 0.6, "r²SCAN_eV": {"double_zeta": 2893.5, "triple_zeta": 2857.0, "quadruple_zeta": 2849.6}, "triple_over_quadruple_in_%": 0.3}, {"distance_Å": 1.0, "r²SCAN_eV": {"double_zeta": 353.4, "triple_zeta": 345.3, "quadruple_zeta": 342.2}, "triple_over_quadruple_in_%": 0.9}, {"distance_Å": 1.6, "r²SCAN_eV": {"double_zeta": 28.44, "triple_zeta": 27.8, "quadruple_zeta": 27.62}, "triple_over_quadruple_in_%": 0.7}, {"distance_Å": 2.0, "r²SCAN_eV": {"double_zeta": 3.906, "triple_zeta": 3.815, "quadruple_zeta": 3.774}, "triple_over_quadruple_in_%": 1.1}], "against_VASP": {"about": "How close VASP's PAW files can come. These are other runs than those above: r²SCAN without spin and with Fermi smearing of 0.3 eV, for the pair and its atoms, so that both codes treat spin and occupations alike. The values are free energies. VASP had its PBE-made files, a cubic box of 11 Å and the stated cutoff. Its error is against PySCF with all electrons, and includes those of its frozen cores, its overlapping spheres, its cutoff and its box, and that of PySCF's basis. The box's reached 3.5% in tests with Cs, at 3 eV. VASP's error is given as a percentage only where the all-electron repulsion is over 3 eV. A null is a run that didn't converge or finish, as VASP's may not where its spheres overlap far.", "values": [{"distance_Å": 1.2, "all_electrons_eV": 140.3, "VASP_eV": {"Re and Tl at 400 eV": 18.6, "Re_pv and Tl_d at 400 eV": 114.2, "Re_sv_GW and Tl_sv_GW at 900 eV": 151.9}, "error_in_%": {"Re and Tl at 400 eV": -86.7, "Re_pv and Tl_d at 400 eV": -18.6, "Re_sv_GW and Tl_sv_GW at 900 eV": 8.3}}, {"distance_Å": 1.3, "all_electrons_eV": 91.68, "VASP_eV": {"Re and Tl at 400 eV": 14.74, "Re_pv and Tl_d at 400 eV": 79.06, "Re_sv_GW and Tl_sv_GW at 900 eV": 97.33}, "error_in_%": {"Re and Tl at 400 eV": -83.9, "Re_pv and Tl_d at 400 eV": -13.8, "Re_sv_GW and Tl_sv_GW at 900 eV": 6.2}}, {"distance_Å": 1.4, "all_electrons_eV": 60.15, "VASP_eV": {"Re and Tl at 400 eV": 11.89, "Re_pv and Tl_d at 400 eV": 54.72, "Re_sv_GW and Tl_sv_GW at 900 eV": 62.59}, "error_in_%": {"Re and Tl at 400 eV": -80.2, "Re_pv and Tl_d at 400 eV": -9.0, "Re_sv_GW and Tl_sv_GW at 900 eV": 4.1}}, {"distance_Å": 1.5, "all_electrons_eV": 39.23, "VASP_eV": {"Re and Tl at 400 eV": 9.53, "Re_pv and Tl_d at 400 eV": 37.39, "Re_sv_GW and Tl_sv_GW at 900 eV": 40.23}, "error_in_%": {"Re and Tl at 400 eV": -75.7, "Re_pv and Tl_d at 400 eV": -4.7, "Re_sv_GW and Tl_sv_GW at 900 eV": 2.6}}, {"distance_Å": 1.6, "all_electrons_eV": 25.17, "VASP_eV": {"Re and Tl at 400 eV": 7.404, "Re_pv and Tl_d at 400 eV": 24.89, "Re_sv_GW and Tl_sv_GW at 900 eV": 25.63}, "error_in_%": {"Re and Tl at 400 eV": -70.6, "Re_pv and Tl_d at 400 eV": -1.1, "Re_sv_GW and Tl_sv_GW at 900 eV": 1.8}}, {"distance_Å": 1.8, "all_electrons_eV": 9.352, "VASP_eV": {"Re and Tl at 400 eV": 3.65, "Re_pv and Tl_d at 400 eV": 9.66, "Re_sv_GW and Tl_sv_GW at 900 eV": 9.49}, "error_in_%": {"Re and Tl at 400 eV": -61.0, "Re_pv and Tl_d at 400 eV": 3.3, "Re_sv_GW and Tl_sv_GW at 900 eV": 1.5}}, {"distance_Å": 2.0, "all_electrons_eV": 2.283, "VASP_eV": {"Re and Tl at 400 eV": 0.761, "Re_pv and Tl_d at 400 eV": 2.438, "Re_sv_GW and Tl_sv_GW at 900 eV": 2.321}}, {"distance_Å": 2.2, "all_electrons_eV": -0.789, "VASP_eV": {"Re and Tl at 400 eV": -1.119, "Re_pv and Tl_d at 400 eV": -0.73, "Re_sv_GW and Tl_sv_GW at 900 eV": -0.778}}, {"distance_Å": 2.4, "all_electrons_eV": -2.014, "VASP_eV": {"Re and Tl at 400 eV": -2.069, "Re_pv and Tl_d at 400 eV": -1.986, "Re_sv_GW and Tl_sv_GW at 900 eV": -2.005}}]}, "notes_on_the_results": {"doubts": ["At 2.2, 2.6 Å a coupled-cluster amplitude is over 0.25, so one determinant describes the pair poorly, and MP2 and CCSD(T) are less sure there."]}, "run_times": ["a free atom's levels in PySCF, in r²SCAN and then Hartree–Fock, to choose its frozen core, 2 runs (1 atoms): 9 to 19 s each on 16 vCPUs (AMD EPYC).", "all-electron runs of a free atom in PySCF: a search of its configurations in r²SCAN, and then LDA, PBE0, ωB97M-V, Hartree–Fock, MP2 and CCSD(T), 2 runs (1 atoms): 54 to 161 s each on 16 vCPUs (AMD EPYC).", "all-electron runs of the pair at each distance in PySCF: a search of its configurations in r²SCAN, and then LDA, PBE0, ωB97M-V, Hartree–Fock, MP2 and CCSD(T) (2 atoms): 17,904 s on 32 vCPUs (Intel Xeon).", "a search of the pair's configurations, in all-electron Hartree–Fock in PySCF (2 atoms): 11,804 s on 32 vCPUs (Intel Xeon).", "all-electron runs of a free atom in PySCF, from each high-spin filling of its s and d orbitals: r²SCAN, LDA, PBE0, ωB97M-V, Hartree–Fock, MP2 and CCSD(T) (1 atoms): 150 s on 16 vCPUs (AMD EPYC).", "all-electron r²SCAN single points without spin in PySCF, of the pair and its atoms (2 atoms): 597 s on 16 vCPUs (AMD EPYC)."]}